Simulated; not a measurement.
{"title": "Dissociative adsorption, on bare InP(110): N₂H₄ dissociates at a bond to H", "sort": "dissociative adsorption", "process": "Steps of this sort occur in chemical vapour and atomic layer deposition. These molecules and this surface are one of many combinations that were calculated for comparison, and need not be a working process.", "equation": "N₂H₄ → NHNH₂* + H*", "notation": "A star marks what is bound to the surface.", "surface": "bare InP(110)", "molecules": ["N₂H₄, hydrazine"], "series": [{"series": "on several surfaces: N₂H₄ dissociates at a bond to H", "what_changes": "the surface", "here": "bare InP(110)"}, {"series": "on bare InP(110): HY dissociates at a bond to H", "what_changes": "the molecule HY", "here": "N₂H₄"}], "method": {"slab": "The slab was cut from the bulk crystal, with 5 atomic layers and a bare, relaxed back. The lowest 2 are held. The cell has r²SCAN+rVV10's own lattice constants. For this record DFT relaxed all but the 24 held atoms of the slab's 60 (In₃₀P₃₀), in a periodic cell of 12.49 by 11.77 Å at 90° (1.47 nm²) that is 25 Å high.", "dft": "Plane-wave PAW DFT in our DFT code, with a cutoff of 510 eV (around which the plane waves fade out), a 2×2 mesh of k-points shifted from Γ by 0.5 and 0.5 of a step, Gaussian smearing of 0.01 eV and a dipole correction. Each gas is one molecule in a box, at the same cutoff. Structures were converged on r²SCAN+rVV10's own forces, to 0.03 eV/Å unless a doubt says otherwise, by our optimiser, in which a learned potential only chooses the next point. Each energy is then a single point with a search for lower electronic states, magnetic ones included. The values in HSE06-D3(BJ), rev-vdW-DF2, RPBE and ωB97M-V are such single points on r²SCAN+rVV10's structures, and not those methods' own minima or saddles. RPBE has no dispersion term, so can put a state that dispersion binds, as it does a large adsorbed molecule, far too high.", "search": "Paths were searched with the potential PET-MAD (PET-MAD-S 1.6, learned from r²SCAN without spin), with D3(BJ) added. From 2 choices of reacting atoms it relaxed 215 poses with the bonds half made, tried to climb from 27 of them to saddles, and drove the bonds from 20 other starts, and found 44 paths, repeats included. The choices were of these sorts: with the molecule's H brought to a P atom bonded to three In, and its N to an In atom bonded to three P, across the bond between those; with the molecule's H brought to a P atom bonded to four In, and its N to an In atom bonded to three P, across the bond between those. A second learned potential made 141 further searches for saddles and relaxed 200 poses of the adsorbed gas. 3 of the lowest paths were then tried in DFT. The record gives one that runs downhill from the gas if there is one, and otherwise the lowest, preferring those without side reactions. Each saddle has a negative curvature in DFT, and was followed down on both sides. A lower path, or another reaction altogether, may exist. Any barrier between the gas and the path's start wasn't searched for in DFT.", "zero_point_terms": "They are harmonic, from the vibrations of 12 atoms at and around the reacting bonds, with all the others held. Each is for r²SCAN+rVV10's own states, and needn't suit a method whose value is between others.", "warnings": "The optimiser's points go through the program's interface for dynamics, which can warn of a trajectory's energy whenever the search jumps to an unrelated structure. A real change of electronic state at a given structure shows against its single point, and is then listed as a doubt."}, "known_errors": ["This sort of step missed our check against measurements. Against 2 measured activation energies of water's and methanol's sticking on Si(001), with zero-point terms added, r²SCAN+rVV10 was off by 0.45 eV on average (123% of their mean size), and too low in each. On the same structures the error was 0.27 eV (74%) in HSE06-D3(BJ), 0.33 eV (92%) in rev-vdW-DF2, 0.15 eV (40%) in RPBE. An apparent activation energy of sticking is only a rough measure of the saddle's energy from the gas. No precursor was checked.", "In 97 random steps of this kind, searched with one potential, a second search with twice the tries found a path more than 0.1 eV lower, or one with no barrier, in 16, where barriers averaged 0.9 eV. Three slower ones hadn't ended, and neither search can find a mechanism that wasn't among its routes.", "On our structures, mostly of non-metals, VASP's single points repeated 133 of r²SCAN+rVV10's barriers to 0.008 eV on average (1% of their mean size), and 159 reaction energies to 0.012 eV (1%). A finer k-mesh moved such values by under 0.01 eV on average (under 1%), and by 0.17 eV at most.", "Energies are electronic ones, extrapolated to no smearing, with no zero-point, thermal or entropy terms and no spin–orbit coupling. They hold for this slab and coverage, and the slab's size wasn't varied for this case."], "reacting_bonds": {"site_and_mechanism": "with the molecule's H brought to a P atom bonded to three In, and its N to an In atom bonded to three P, across the bond between those", "bonds_to_form": ["H63–P60", "N61–In50"], "bonds_to_break": ["H63–N61"], "bonds_free_to_break_or_stay": ["P60–In50"]}, "outcome": "One saddle was found on the path.", "values": [{"quantity": "barrier", "definition": "The energy of the saddle less that of the path's start.", "eV": {"r²SCAN+rVV10": 1.52, "HSE06-D3(BJ)": 1.66, "rev-vdW-DF2": 1.48, "RPBE": 1.66, "ωB97M-V": 1.77}, "agreement": "The slab's 4 methods with dispersion span 0.29 eV, or 19% of r²SCAN+rVV10's value.", "zero_point_term_to_add_eV": {"r²SCAN+rVV10": -0.18}}, {"quantity": "saddle's energy from the gas", "definition": "The energy of the saddle less that of the reactants apart. It's negative where the saddle lies below the gas's level.", "eV": {"r²SCAN+rVV10": 0.16, "HSE06-D3(BJ)": 0.31, "rev-vdW-DF2": 0.28, "RPBE": 0.96, "ωB97M-V": 0.44}, "agreement": "The slab's 4 methods with dispersion agree on the sign, and span 0.28 eV, or 175% of r²SCAN+rVV10's value. RPBE, without dispersion, has the same sign as r²SCAN+rVV10.", "zero_point_term_to_add_eV": {"r²SCAN+rVV10": -0.11}}, {"quantity": "reverse barrier", "definition": "The energy of the saddle less that of the path's end.", "eV": {"r²SCAN+rVV10": 0.86, "HSE06-D3(BJ)": 0.92, "rev-vdW-DF2": 0.82, "RPBE": 0.86, "ωB97M-V": 1.09}, "agreement": "The slab's 4 methods with dispersion span 0.27 eV, or 31% of r²SCAN+rVV10's value.", "zero_point_term_to_add_eV": {"r²SCAN+rVV10": -0.05}}, {"quantity": "adsorption energy", "definition": "The energy of the path's start less that of the reactants apart. It's negative where the gas binds, before it reacts. Only places near the reacting sites were searched.", "eV": {"r²SCAN+rVV10": -1.36, "HSE06-D3(BJ)": -1.35, "rev-vdW-DF2": -1.19, "RPBE": -0.7, "ωB97M-V": -1.33}, "agreement": "The slab's 4 methods with dispersion agree on the sign, and span 0.17 eV, or 13% of r²SCAN+rVV10's value. RPBE, without dispersion, has the same sign as r²SCAN+rVV10.", "zero_point_term_to_add_eV": {"r²SCAN+rVV10": 0.07}}, {"quantity": "reaction energy", "definition": "The energy of the path's end less that of the reactants apart. It's negative where the step releases energy. The product is the minimum in which this path ends, and may not be the lowest.", "eV": {"r²SCAN+rVV10": -0.7, "HSE06-D3(BJ)": -0.62, "rev-vdW-DF2": -0.53, "RPBE": 0.1, "ωB97M-V": -0.65}, "agreement": "The slab's 4 methods with dispersion agree on the sign, and span 0.17 eV, or 24% of r²SCAN+rVV10's value. RPBE, without dispersion, has the opposite sign to r²SCAN+rVV10.", "zero_point_term_to_add_eV": {"r²SCAN+rVV10": -0.06}}, {"quantity": "reaction energy to the lowest product found", "definition": "The same equation's energy, to the lowest product of a separate search over sites and conformers, which a learned potential proposed and DFT relaxed. No path to that product was calculated. This case's series take this value. Its route or site, before it relaxed: with the molecule's H brought to a P atom bonded to three In, and its N to an In atom bonded to three P, across the bond between those. In it In50 is bonded to N61, P56, P44 and P60; P60 is bonded to H63, In54, In37 and In50; N61 is bonded to H64, N62 and In50; H63 is bonded to P60.", "eV": {"r²SCAN+rVV10": -0.81, "HSE06-D3(BJ)": -0.7, "rev-vdW-DF2": -0.64, "RPBE": 0.02, "ωB97M-V": -0.73}, "agreement": "The slab's 4 methods with dispersion agree on the sign, and span 0.17 eV, or 21% of r²SCAN+rVV10's value."}], "rate_constants": {"about": "log₁₀ of rates in s⁻¹ over one saddle at one site, by harmonic transition-state theory. Each takes its method's energies, and r²SCAN+rVV10's quantum vibrations of the atoms that the zero-point terms cover, with those under 50 cm⁻¹ raised to that. The spread is that of the methods with dispersion. It isn't the whole error, since tunnelling, other paths, anharmonic motion and the other atoms' entropy are left out. None is given where a barrier is too low for the theory, or from a molecule that the method binds by under 3kT. They haven't been checked against measurements, and aren't rates of growth or etching.", "tables": [{"of": "From the gas over the saddle. It's for a free site and an ideal gas at 1 Torr, and holds while adsorbed molecules mostly desorb again. None is given where they would mostly fill the site.", "rates": [{"celsius": 300, "log10_per_second": {"r²SCAN+rVV10": null, "HSE06-D3(BJ)": null, "rev-vdW-DF2": -0.7, "RPBE": -6.6, "ωB97M-V": null}}, {"celsius": 400, "log10_per_second": {"r²SCAN+rVV10": 0.5, "HSE06-D3(BJ)": -0.6, "rev-vdW-DF2": -0.4, "RPBE": -5.5, "ωB97M-V": -1.6}, "spread_in_decades": 2.1}]}, {"of": "From the path's start over the saddle. The molecule can desorb instead, so this doesn't rank gases by how readily they react.", "rates": [{"celsius": 100, "log10_per_second": {"r²SCAN+rVV10": -6.3, "HSE06-D3(BJ)": -8.2, "rev-vdW-DF2": -5.7, "RPBE": -8.2, "ωB97M-V": -9.7}, "spread_in_decades": 4.0}, {"celsius": 200, "log10_per_second": {"r²SCAN+rVV10": -2.5, "HSE06-D3(BJ)": -4.0, "rev-vdW-DF2": -2.1, "RPBE": -4.0, "ωB97M-V": -5.2}, "spread_in_decades": 3.1}, {"celsius": 300, "log10_per_second": {"r²SCAN+rVV10": 0.0, "HSE06-D3(BJ)": -1.2, "rev-vdW-DF2": 0.4, "RPBE": -1.2, "ωB97M-V": -2.2}, "spread_in_decades": 2.6}, {"celsius": 400, "log10_per_second": {"r²SCAN+rVV10": 1.8, "HSE06-D3(BJ)": 0.7, "rev-vdW-DF2": 2.1, "RPBE": 0.7, "ωB97M-V": -0.2}, "spread_in_decades": 2.3}]}, {"of": "Backwards from the path's end over the saddle.", "rates": [{"celsius": 100, "log10_per_second": {"r²SCAN+rVV10": 1.7, "HSE06-D3(BJ)": 0.8, "rev-vdW-DF2": 2.2, "RPBE": 1.7, "ωB97M-V": -1.4}, "spread_in_decades": 3.6}, {"celsius": 200, "log10_per_second": {"r²SCAN+rVV10": 4.0, "HSE06-D3(BJ)": 3.3, "rev-vdW-DF2": 4.4, "RPBE": 4.0, "ωB97M-V": 1.5}, "spread_in_decades": 2.9}, {"celsius": 300, "log10_per_second": {"r²SCAN+rVV10": 5.5, "HSE06-D3(BJ)": 4.9, "rev-vdW-DF2": 5.9, "RPBE": 5.5, "ωB97M-V": 3.5}, "spread_in_decades": 2.4}, {"celsius": 400, "log10_per_second": {"r²SCAN+rVV10": 6.6, "HSE06-D3(BJ)": 6.1, "rev-vdW-DF2": 6.9, "RPBE": 6.6, "ωB97M-V": 4.9}, "spread_in_decades": 2.0}]}]}, "notes": ["Where two minima follow each other on the path, the saddle between them wasn't located. They can differ in conformation or in bonding."], "states": {"about": "All of these are r²SCAN+rVV10's, unless a key names another method. An atom's number is its place in the cell, and a bonded neighbour is any atom within about 1.3 times the sum of the covalent radii, which at a saddle can be a mere contact. Energies count from the surface before the step, with any arriving gas far away. An imaginary wavenumber is from DFT's curvature along a direction that the optimiser's model gave, so its size is a lower limit. Stiff vibrations are the harmonic ones above 1300 cm⁻¹, of the atoms around the reacting bonds alone. A slab's gap and edges are those of the whole thin slab at its k-points, surface states and underside included, so they aren't the material's own. Those points omit Γ, so they can overstate even the slab's gap, and serve only to compare states. Where a molecule has no bound empty level, its LUMO is a state of its box. The dipole is the whole cell's, and is positive where its positive end is on top.", "in_order": [{"state": "the surface before the step", "is": "a minimum", "lengths_Å": {"P60–In50": 2.51}, "bonded_neighbours_Å": {"In50": "P60 2.51, P56 2.51, P44 2.52", "P60": "In50 2.51, In54 2.51, In37 2.57"}, "bader_charges_e": {"In50": 0.87, "P60": -0.82}, "gap_eV": {"r²SCAN+rVV10": 1.87, "HSE06-D3(BJ)": 2.25}, "band_edges_from_the_vacuum_eV": {"r²SCAN+rVV10": {"highest_filled": -5.66, "lowest_empty": -3.79}, "HSE06-D3(BJ)": {"highest_filled": -5.86, "lowest_empty": -3.61}}, "dipole_e_Å": 0.0}, {"state": "the arriving gas", "is": "a molecule of N₂H₄", "lengths_Å": {"H63–N61": 1.02}, "stiff_vibrations_per_cm": [1305, 1338, 1673, 1686, 3441, 3453, 3547, 3556], "bonded_neighbours_Å": {"N61": "H64 1.01, H63 1.02, N62 1.43", "H63": "N61 1.02"}, "bader_charges_e": {"N61": -0.69, "H63": 0.33}, "homo_lumo_gap_eV": {"r²SCAN+rVV10": 5.77, "HSE06-D3(BJ)": 6.32}}, {"state": "the path's start", "is": "a minimum", "energy_eV": -1.36, "lengths_Å": {"H63–P60": 4.43, "N61–In50": 5.85, "H63–N61": 1.02, "P60–In50": 2.5}, "stiff_vibrations_per_cm": [1316, 1380, 1653, 1681, 3252, 3434, 3456, 3523], "bonded_neighbours_Å": {"In50": "P60 2.50, P56 2.51, P44 2.53", "P60": "In50 2.50, In54 2.53, In37 2.55", "N61": "H64 1.02, H63 1.02, N62 1.44", "H63": "N61 1.02"}, "bader_charges_e": {"In50": 0.86, "P60": -0.84, "N61": -0.68, "H63": 0.38, "sum over the atoms from the gas": 0.07}, "gap_eV": {"r²SCAN+rVV10": 1.88, "HSE06-D3(BJ)": 2.26}, "dipole_e_Å": 0.26, "other_bonds_since_the_reactants": "In54–N62 formed"}, {"state": "intermediate 1", "is": "a minimum", "energy_eV": -1.26, "lengths_Å": {"H63–P60": 3.0, "N61–In50": 2.7, "H63–N61": 1.02, "P60–In50": 2.51}, "other_bonds_since_the_reactants": "In54–N62 formed"}, {"state": "the saddle", "is": "a saddle", "energy_eV": 0.16, "lengths_Å": {"H63–P60": 1.54, "N61–In50": 2.28, "H63–N61": 1.65, "P60–In50": 2.55}, "angles_deg": {"N61–H63–P60": 125, "In50–P60–H63": 70, "H63–N61–In50": 77, "P60–In50–N61": 72}, "imaginary_wavenumber_per_cm": 882, "stiff_vibrations_per_cm": [1374, 1550, 1639, 3211, 3423, 3461], "bonded_neighbours_Å": {"In50": "N61 2.28, P44 2.53, P60 2.55, P56 2.56", "P60": "H63 1.54, In54 2.50, In37 2.51, In50 2.55", "N61": "H64 1.02, N62 1.45, In50 2.28", "H63": "P60 1.54"}, "bader_charges_e": {"In50": 1.06, "P60": -0.74, "N61": -0.78, "H63": 0.07, "sum over the atoms from the gas": -0.37}, "gap_eV": {"r²SCAN+rVV10": 1.89, "HSE06-D3(BJ)": 2.28}, "dipole_e_Å": 0.41, "other_bonds_since_the_reactants": "In54–N62 formed"}, {"state": "the path's end", "is": "a minimum", "energy_eV": -0.7, "lengths_Å": {"H63–P60": 1.42, "N61–In50": 2.17, "H63–N61": 3.53, "P60–In50": 2.56}, "stiff_vibrations_per_cm": [1430, 1619, 2406, 3216, 3433, 3443], "bonded_neighbours_Å": {"In50": "N61 2.17, P60 2.56, P56 2.58, P44 2.58", "P60": "H63 1.42, In37 2.49, In54 2.52, In50 2.56", "N61": "H64 1.02, N62 1.46, In50 2.17", "H63": "P60 1.42"}, "bader_charges_e": {"In50": 1.13, "P60": -0.18, "N61": -0.82, "H63": -0.49, "sum over the atoms from the gas": -0.98}, "gap_eV": {"r²SCAN+rVV10": 1.9, "HSE06-D3(BJ)": 2.29}, "dipole_e_Å": 0.27, "other_bonds_since_the_reactants": "In54–N62 formed"}]}, "structures": {"about": "Positions in Å of the reacting groups and the atoms that hold them, with the vacuum along +z. The slab is periodic in its plane, so two bonded atoms may be printed a cell apart. The minima and saddles are r²SCAN+rVV10's.", "the path's start": "In37 2.07 8.78 12.58; P44 4.16 4.41 12.47; In50 4.15 6.31 14.14; In54 0.00 6.13 14.31; P56 6.24 7.54 14.78; P60 2.07 7.51 14.80; N61 -0.65 5.01 17.22; N62 -0.17 4.50 15.96; H63 -1.34 5.73 17.00; H64 -1.13 4.27 17.72; H65 -0.78 3.75 15.59; H66 0.74 4.08 16.12", "the saddle": "In37 2.08 9.08 12.32; P44 4.15 4.36 12.45; In50 4.07 6.04 14.34; In54 0.14 6.10 14.28; P56 6.17 7.42 14.84; P60 2.10 7.66 14.39; N61 2.79 5.55 16.15; N62 1.51 4.90 15.93; H63 2.38 7.11 15.80; H64 3.18 5.19 17.01; H65 1.01 4.86 16.81; H66 1.65 3.93 15.62", "the path's end": "In37 2.08 9.04 12.24; P44 4.15 4.43 12.49; In50 4.06 5.95 14.57; In54 0.09 6.05 14.38; P56 6.16 7.40 14.88; P60 2.10 7.57 14.25; N61 2.86 5.02 16.11; N62 1.44 4.76 15.91; H63 2.03 8.37 15.41; H64 3.25 4.12 16.40; H65 1.00 4.82 16.82; H66 1.32 3.79 15.59"}, "run_times": ["search for the step's paths with the learned potential PET-MAD and D3(BJ) (66 atoms): 1,085 s on 16 vCPUs (AMD EPYC).", "first guesses at the step's saddles with the learned potential PET-MAD and D3(BJ) (66 atoms): 136 s on 16 vCPUs (Intel Xeon).", "searches for saddles and their ends with a learned potential, and not DFT, 3 runs (66 atoms): 8 to 200 s each on one shared H100.", "turning groups about their bonds, with no energies: 2 s on 4 vCPUs (Intel Xeon).", "relaxations with a learned potential, and not DFT, 2 runs (66 atoms): 18 to 32 s each on one shared H100.", "checks of the proposed structures with the learned potential PET-MAD and D3(BJ), 2 runs (66 atoms): 24 to 185 s each on 8 vCPUs (AMD EPYC).", "r²SCAN+rVV10 relaxation in our DFT code, with the learned potential PET-MAD choosing the steps, 7 runs (60 to 66 atoms): 48 to 391 s each on 16 vCPUs (AMD EPYC, Intel Xeon).", "r²SCAN+rVV10 single point in our DFT code, with a search for lower electronic states, 11 runs (60 to 66 atoms): 75 to 427 s each on 16 vCPUs (AMD EPYC, Intel Xeon).", "r²SCAN+rVV10 relaxation of a molecule in our DFT code, with the learned potential PET-MAD choosing the steps (6 atoms): 12 s on 8 vCPUs (AMD EPYC).", "r²SCAN+rVV10 single point of a molecule in our DFT code, with a search for lower electronic states (6 atoms): 12 s on 8 vCPUs (AMD EPYC).", "r²SCAN+rVV10 search for saddles and their ends in our DFT code, with the learned potential PET-MAD choosing the steps (66 atoms): 2,822 s on 16 vCPUs (Intel Xeon).", "search for the lowest product with the learned potential PET-MAD and D3(BJ) (66 atoms): 465 s on 16 vCPUs (AMD EPYC).", "rev-vdW-DF2 single point in our DFT code, with a search for lower electronic states, 2 runs (60 to 66 atoms): 47 to 150 s each on 16 vCPUs (AMD EPYC 9R45, Intel Xeon).", "RPBE single point in our DFT code, with a search for lower electronic states, 2 runs (60 to 66 atoms): 50 to 67 s each on 16 vCPUs (AMD EPYC, Intel Xeon).", "HSE06-D3(BJ) single point in our DFT code, with a search for lower electronic states (66 atoms): 24 s on one H100.", "ωB97M-V single point in our DFT code, with a search for lower electronic states (66 atoms): 61 s on one H100.", "rev-vdW-DF2 single point of a molecule in our DFT code, with a search for lower electronic states (6 atoms): 9 s on 8 vCPUs (AMD EPYC).", "RPBE single point of a molecule in our DFT code, with a search for lower electronic states (6 atoms): 5 s on 8 vCPUs (AMD EPYC).", "HSE06-D3(BJ) single point of a molecule in our DFT code, with a search for lower electronic states (6 atoms): 11 s on 8 vCPUs (AMD EPYC).", "ωB97M-V single point of a molecule in our DFT code, with a search for lower electronic states (6 atoms): 32 s on 8 vCPUs (AMD EPYC).", "HSE06-D3(BJ) single point in our DFT code, with a search for lower electronic states (60 atoms): 339 s on 16 vCPUs (AMD EPYC).", "ωB97M-V single point in our DFT code, with a search for lower electronic states (60 atoms): 3,442 s on 16 vCPUs (Intel Xeon).", "rev-vdW-DF2 single points on 3 structures in our DFT code, with a search for lower electronic states (66 atoms): 190 s on 16 vCPUs (AMD EPYC).", "RPBE single points on 3 structures in our DFT code, with a search for lower electronic states (66 atoms): 390 s on 16 vCPUs (Intel Xeon).", "HSE06-D3(BJ) single points on 3 structures in our DFT code, with a search for lower electronic states (66 atoms): 55 s on one H100.", "ωB97M-V single points on 3 structures in our DFT code, with a search for lower electronic states (66 atoms): 162 s on one H100.", "r²SCAN+rVV10 force constants by finite differences in our DFT code, 4 runs (60 to 66 atoms): 471 to 918 s each on 16 vCPUs (AMD EPYC).", "r²SCAN+rVV10 force constants by finite differences in our DFT code (6 atoms): 61 s on 8 vCPUs (AMD EPYC)."]}